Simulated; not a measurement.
{"material": "amorphous SiO₂/largely crystalline HfO₂ with an oxide layer of 50% Ba and 50% Ca", "family": "dipole layers between amorphous silica and largely crystalline hafnia", "design": {"dopant": "Ca", "codopant": "Ba", "share": 50}, "added_cations_1e14_per_cm2": {"Ba": 3.63, "Ca": 3.63}, "method": "Learned potentials made this structure. NEP89 quenched the two films, and PET-MAD relaxed them, and then, with every mass set to 25 u, melted the middle of the stack at 5000 K, held it at 3200 K for 4.5 ps, cooled it to 1400 K in 9 ps and then to 100 K, and relaxed it. r²SCAN at 500 eV (PAW, Γ point, dipole correction) then relaxed it for up to 12 steps, towards 0.12 eV/Å. Atoms tagged 0 stayed where the potentials put them, and those tagged 2 moved as one body. The undoped stacks' and crystalline oxides' values were calculated beforehand in the DFT code, with the same PAW files. A threshold shift is the vacuum step of a blank, which is the same stack with a layer of HfO₂, less this stack's.", "check_against_measurements": "This method missed its check: for six elements, differences between mean shifts were 0.32 V off, where 0.25 was allowed and predicting no change gives 0.44. That supports a large change's direction, and not its size. The other quantities are unchecked. No measured shift was compared for Ba. No measured shift was compared for Ca.", "limits": "There is no silicon channel, gate metal or fixed charge, and the layer was put at the interface by hand. The potentials have no explicit long-range electrostatics. PET-MAD's energies favour large dipoles more than r²SCAN's do, so it probably exaggerates differences between layers. The slab's free faces can set its gap. The melt's height is fixed by an assumed volume for each oxide, which the added thickness mostly repeats.", "note": "This is one small glass. Its step scatters from glass to glass by 0.6 to 1.2 V, depending on the layer, so only the mean of many is a prediction. A state's shares are as the DFT code divides it among the atoms, and another division would give other shares.", "zero_of_the_shifts": "The blank only adds HfO₂ to HfO₂, which should shift nothing, yet its vacuum step lies 0.26 ± 0.05 V from that of the stack with no layer, for an unknown cause. So the zero of these shifts is unsure by about that much, and those from the blank were mostly more negative than the measured ones.", "threshold_shift_of_all_cells_V": {"mean": -1.093, "standard_error": 0.077, "cells": 128, "mean_from_the_stack_with_no_layer": -0.828}, "r2SCAN": {"vacuum_step_hafnia_less_silica_eV": 0.28, "slab_gap_eV": 3.369, "highest_filled_state_shares": {"O": 0.95, "Si": 0.0, "Hf": 0.05, "Ba": 0.0, "Ca": 0.01}, "lowest_empty_state_shares": {"O": 0.67, "Si": 0.26, "Hf": 0.01, "Ba": 0.04, "Ca": 0.03}, "threshold_shift_V": -1.906, "largest_force_left_eV_per_angstrom": 0.852, "dopants": {"Ba": {"effective_coordination_number": 5.24, "oxygen_bond_angstrom": 2.704, "share_of_its_oxygens_on_Si": 0.65, "share_of_its_oxygens_on_Hf": 0.53}, "Ca": {"effective_coordination_number": 4.61, "oxygen_bond_angstrom": 2.282, "share_of_its_oxygens_on_Si": 0.56, "share_of_its_oxygens_on_Hf": 0.56}}, "Si_O_Si_bridges": 42, "oxygens_on_one_Si": 12, "O_O_bonds": 0}, "structure_from_the_learned_potentials": {"cell_angstrom": [10.5, 10.5, 29.0], "elements": "O Si O O O O O O O O O O O Si Si Si O O Si Si O O O O Si Si O Si Si O Si O Si O O O O Si O Si Si O O O Si O O O O O Si O O O O O O O Si O Si O Si O O Si Si Si Si O O O O Hf O O O Hf O O O Hf O O Hf O O Hf Hf O O Hf O O O O Hf O O O O Hf Hf O Hf O Hf Hf O Hf O O O Hf O O Hf O O Hf O O O Hf Hf O Hf O O O O Hf Hf O O Hf O O O O O Hf O O Ba Ca Ba O O O O O Ba O Ca O Ca Ca Ba O", "tags": "1001100011101111001100100000111001101100011111010110100111100001110011001211212221112211222111111221212222212112122211212211211122122112211122211111111111111111", "positions_angstrom": [[8.835, 10.144, 11.762], [8.002, 7.991, 5.972], [7.133, 3.147, 7.343], [7.878, 6.535, 9.388], [0.786, 5.796, 10.115], [8.863, 3.274, 5.435], [6.727, 7.056, 5.585], [1.797, 2.548, 8.422], [9.559, 7.763, 12.579], [3.707, 7.908, 13.158], [3.136, 6.824, 10.78], [3.029, 1.208, 6.508], [1.768, 8.142, 9.064], [8.461, 0.749, 12.875], [7.124, 4.603, 14.389], [0.161, 2.864, 12.104], [7.755, 9.486, 5.31], [6.931, 1.698, 5.086], [4.417, 8.431, 14.564], [6.158, 1.561, 10.982], [6.109, 5.636, 7.718], [7.339, 0.576, 7.446], [0.028, 2.481, 10.419], [2.779, 5.827, 8.324], [5.842, 5.8, 6.131], [6.678, 1.872, 8.213], [9.803, 2.257, 7.891], [6.895, 0.259, 5.888], [4.668, 9.437, 9.608], [1.619, 2.679, 12.696], [3.212, 6.533, 12.366], [10.271, 7.116, 8.103], [10.006, 3.238, 6.572], [6.009, 8.22, 14.372], [4.311, 5.259, 12.473], [5.298, 10.439, 5.89], [5.837, 5.328, 10.34], [5.529, 4.477, 11.717], [10.113, 4.796, 7.018], [2.876, 5.554, 6.724], [8.895, 7.682, 8.761], [7.119, 2.067, 9.744], [9.742, 1.734, 12.861], [5.559, 0.118, 10.384], [9.745, 8.862, 11.468], [7.884, 6.034, 14.701], [8.03, 8.326, 7.556], [5.699, 4.899, 15.182], [1.516, 6.285, 6.139], [7.022, 1.348, 12.329], [1.693, 9.485, 9.915], [4.183, 9.732, 8.055], [5.218, 2.887, 11.298], [0.881, 2.665, 5.923], [4.234, 6.1, 6.0], [9.326, 8.631, 9.926], [9.876, 4.252, 12.176], [3.244, 9.712, 10.426], [2.039, 6.582, 9.583], [3.01, 3.944, 6.53], [10.464, 6.344, 6.679], [6.355, 4.455, 5.316], [4.367, 0.51, 7.093], [1.932, 6.026, 13.127], [0.931, 0.243, 9.164], [6.205, 6.425, 9.198], [2.219, 2.569, 6.842], [7.271, 3.165, 5.73], [0.486, 1.812, 9.017], [5.472, 7.933, 9.472], [9.401, 7.14, 5.673], [5.075, 1.674, 7.996], [7.415, 4.476, 19.735], [9.12, 9.942, 23.486], [3.923, 9.95, 14.922], [0.547, 10.166, 19.306], [5.62, 8.479, 22.093], [9.267, 5.419, 19.852], [2.12, 0.702, 21.906], [2.121, 3.227, 22.094], [7.37, 0.736, 23.862], [7.658, 8.109, 18.509], [2.318, 1.807, 18.058], [2.396, 9.524, 17.483], [7.369, 7.36, 22.382], [3.868, 5.986, 23.854], [7.436, 8.187, 16.528], [3.024, 0.737, 16.484], [2.12, 9.944, 23.487], [3.871, 8.794, 23.914], [9.118, 0.696, 21.903], [5.69, 0.262, 19.71], [7.364, 1.72, 20.225], [7.878, 3.326, 14.988], [3.938, 1.881, 20.304], [3.763, 7.194, 20.216], [6.147, 6.766, 15.978], [3.87, 0.736, 23.858], [2.12, 8.477, 22.095], [7.385, 7.038, 20.25], [5.621, 5.953, 21.901], [2.061, 5.728, 19.793], [3.87, 2.111, 22.387], [9.12, 3.222, 22.098], [5.62, 4.695, 23.483], [7.367, 3.546, 23.913], [3.868, 7.362, 22.384], [0.212, 6.855, 17.147], [7.369, 8.794, 23.909], [3.704, 8.357, 18.573], [5.954, 6.398, 17.972], [0.371, 3.543, 23.913], [3.939, 4.771, 19.506], [5.621, 9.945, 23.486], [9.122, 8.473, 22.095], [0.367, 5.984, 23.863], [9.119, 0.779, 19.747], [2.058, 6.857, 18.104], [9.123, 5.946, 21.902], [2.101, 0.854, 19.823], [2.114, 5.95, 21.904], [3.871, 3.545, 23.912], [0.489, 4.57, 19.158], [0.259, 9.954, 17.289], [0.37, 7.357, 22.388], [0.315, 1.945, 20.324], [5.824, 5.6, 19.823], [3.637, 9.909, 19.814], [0.371, 8.793, 23.914], [7.369, 5.987, 23.854], [3.972, 2.314, 15.81], [2.12, 4.694, 23.486], [7.369, 2.109, 22.388], [0.331, 6.843, 20.323], [9.604, 8.518, 18.107], [0.37, 2.108, 22.387], [5.62, 3.228, 22.092], [8.979, 6.132, 18.028], [5.312, 1.057, 17.962], [0.121, 8.373, 15.835], [5.623, 0.702, 21.905], [9.12, 4.694, 23.486], [0.368, 0.734, 23.858], [0.493, 5.408, 15.828], [10.019, 3.144, 16.61], [10.301, 5.907, 13.624], [3.038, 4.476, 14.854], [6.773, 4.458, 12.753], [8.308, 0.119, 14.315], [0.848, 9.307, 11.321], [9.34, 0.912, 17.701], [7.671, 9.823, 19.604], [1.882, 0.218, 13.309], [5.613, 8.925, 18.56], [8.422, 8.407, 14.533], [1.183, 0.756, 15.767], [4.241, 2.948, 18.341], [9.496, 4.706, 10.047], [6.454, 1.187, 15.682], [4.177, 7.422, 15.863]]}, "structure_after_r2SCAN": {"cell_angstrom": [10.5, 10.5, 29.0], "elements": "O Si O O O O O O O O O O O Si Si Si O O Si Si O O O O Si Si O Si Si O Si O Si O O O O Si O Si Si O O O Si O O O O O Si O O O O O O O Si O Si O Si O O Si Si Si Si O O O O Hf O O O Hf O O O Hf O O Hf O O Hf Hf O O Hf O O O O Hf O O O O Hf Hf O Hf O Hf Hf O Hf O O O Hf O O Hf O O Hf O O O Hf Hf O Hf O O O O Hf Hf O O Hf O O O O O Hf O O Ba Ca Ba O O O O O Ba O Ca O Ca Ca Ba O", "tags": "1001100011101111001100100000111001101100011111010110100111100001110011001211212221112211222111111221212222212112122211212211211122122112211122211111111111111111", "positions_angstrom": [[8.746, 9.62, 12.143], [8.002, 7.991, 5.972], [7.133, 3.147, 7.343], [7.84, 6.596, 9.442], [0.69, 5.756, 10.074], [8.863, 3.274, 5.435], [6.727, 7.056, 5.585], [1.797, 2.548, 8.422], [9.575, 7.19, 12.212], [3.745, 7.657, 12.993], [3.118, 6.6, 10.735], [3.029, 1.208, 6.508], [1.761, 8.087, 9.091], [8.499, 0.484, 13.0], [7.392, 4.128, 14.054], [0.242, 2.602, 12.151], [7.755, 9.486, 5.31], [6.931, 1.698, 5.086], [4.602, 7.922, 14.369], [6.24, 1.389, 10.987], [6.109, 5.636, 7.718], [7.339, 0.576, 7.446], [0.066, 2.433, 10.464], [2.779, 5.827, 8.324], [5.842, 5.8, 6.131], [6.678, 1.872, 8.213], [9.803, 2.257, 7.891], [6.895, 0.259, 5.888], [4.637, 9.364, 9.596], [1.704, 2.372, 12.744], [3.268, 6.246, 12.294], [10.271, 7.116, 8.103], [10.006, 3.238, 6.572], [6.134, 7.552, 14.041], [4.441, 5.044, 12.402], [5.298, 10.439, 5.89], [5.847, 5.184, 10.231], [5.623, 4.294, 11.592], [10.113, 4.796, 7.018], [2.876, 5.554, 6.724], [8.895, 7.682, 8.761], [7.151, 1.955, 9.743], [9.844, 1.349, 12.739], [5.566, -0.005, 10.383], [9.76, 8.578, 11.436], [8.051, 5.55, 14.518], [8.03, 8.326, 7.556], [5.925, 4.206, 14.835], [1.516, 6.285, 6.139], [7.099, 1.078, 12.315], [1.644, 9.432, 9.93], [4.183, 9.732, 8.055], [5.261, 2.683, 11.308], [0.881, 2.665, 5.923], [4.234, 6.1, 6.0], [9.312, 8.742, 9.852], [10.029, 3.981, 12.49], [3.217, 9.644, 10.426], [1.977, 6.501, 9.578], [3.01, 3.944, 6.53], [10.464, 6.344, 6.679], [6.355, 4.455, 5.316], [4.367, 0.51, 7.093], [2.048, 5.682, 13.098], [0.949, 0.232, 9.201], [6.19, 6.386, 9.195], [2.219, 2.569, 6.842], [7.271, 3.165, 5.73], [0.48, 1.823, 9.031], [5.412, 7.864, 9.467], [9.401, 7.14, 5.673], [5.075, 1.674, 7.996], [7.286, 3.626, 19.413], [9.083, 9.015, 23.215], [4.274, 9.45, 14.804], [0.553, 9.292, 19.021], [5.582, 7.552, 21.822], [9.14, 4.531, 19.579], [2.083, -0.225, 21.635], [2.083, 2.3, 21.823], [7.333, -0.191, 23.591], [7.68, 7.307, 18.276], [2.247, 0.988, 17.837], [2.443, 8.705, 17.211], [7.332, 6.433, 22.111], [3.831, 5.06, 23.583], [7.418, 7.55, 16.307], [3.181, -0.047, 16.348], [2.083, 9.017, 23.216], [3.834, 7.868, 23.643], [9.081, -0.231, 21.632], [5.642, -0.578, 19.446], [7.308, 0.85, 19.894], [8.131, 2.804, 14.518], [3.942, 0.974, 20.032], [3.781, 6.308, 19.962], [6.238, 6.095, 15.713], [3.833, -0.191, 23.586], [2.083, 7.55, 21.824], [7.359, 6.16, 19.978], [5.583, 5.026, 21.63], [1.993, 4.878, 19.535], [3.832, 1.184, 22.116], [9.082, 2.295, 21.827], [5.583, 3.769, 23.212], [7.33, 2.619, 23.642], [3.831, 6.436, 22.113], [0.154, 5.992, 17.08], [7.332, 7.867, 23.638], [3.704, 7.508, 18.345], [5.884, 5.586, 17.641], [0.334, 2.616, 23.642], [3.866, 3.945, 19.228], [5.584, 9.018, 23.215], [9.084, 7.546, 21.824], [0.33, 5.057, 23.592], [9.114, -0.057, 19.436], [2.071, 6.055, 17.887], [9.086, 5.019, 21.631], [2.061, -0.03, 19.578], [2.077, 5.024, 21.633], [3.833, 2.619, 23.641], [0.41, 3.808, 18.778], [0.337, 9.11, 16.991], [0.332, 6.43, 22.117], [0.291, 1.067, 20.057], [5.738, 4.81, 19.528], [3.592, 9.02, 19.596], [0.333, 7.866, 23.643], [7.332, 5.06, 23.583], [3.802, 1.674, 15.541], [2.082, 3.768, 23.215], [7.332, 1.182, 22.117], [0.266, 5.976, 20.027], [9.621, 7.718, 17.848], [0.333, 1.181, 22.116], [5.582, 2.302, 21.821], [8.834, 5.373, 17.814], [5.06, 0.154, 17.625], [0.098, 7.458, 15.6], [5.585, -0.224, 21.634], [9.083, 3.767, 23.215], [0.33, -0.193, 23.587], [0.58, 4.619, 15.726], [10.319, 2.12, 15.975], [10.497, 5.744, 13.867], [3.098, 4.041, 14.765], [7.042, 4.273, 12.393], [8.333, -0.076, 14.477], [0.816, 9.178, 11.345], [9.443, 0.108, 17.405], [7.682, 8.989, 19.353], [2.438, -0.002, 13.101], [5.614, 8.08, 18.391], [8.345, 8.062, 14.321], [1.33, -0.136, 15.464], [4.124, 2.128, 18.185], [9.31, 5.024, 10.758], [6.421, 1.131, 15.606], [4.294, 6.827, 15.57]]}, "run_times": ["melt and quench of 2 cells with the learned potential PET-MAD, 64 runs (160 atoms): 1,966 to 6,242 s each on 4 vCPUs (AMD EPYC, Intel Xeon).", "r²SCAN relaxation, 128 runs (160 atoms): 118 to 1,112 s each on 16 vCPUs (AMD EPYC, Intel Xeon).", "HSE06 single point, 4 runs (160 atoms): 519 to 1,405 s each on 16 vCPUs (AMD EPYC, Intel Xeon)."]}